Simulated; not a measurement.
{"series": "AlN with 4 X on cation sites, in a cell of 48 formula units, with the dopants in quasi-random arrangement 2, stress-free", "what_changes": "the element X", "about": "These values are gathered from the members' own records, and the series may have further members that aren't given here. A pair of members is compared in the methods that have both. The methods disagree on it if two put it in opposite orders, each by more than any stated margin, and it's otherwise too close to tell if one is within that margin. Signs are counted likewise. A percentage is null where the mean size is within the margin. Agreement between methods doesn't show that they're right.", "quantities": [{"quantity": "the rock salt phase's energy over the wurtzite phase's, in meV per formula unit", "methods_and_checks": ["DFT, from structures that the learned potential PET-MAD proposed. Each semilocal functional has its own relaxations, and any other method is a single point on those of r²SCAN+rVV10. Rock salt's cations are always quasi-random. The nearest checks against measurements follow, for r²SCAN+rVV10. The dopant's share past which rock salt is lower than wurtzite, against where it first appears in films: 33% off on 4 values (mark 25%). This missed our marks. It's 49% against 35 to 40% in AlScN, 37% against 58% in ZnMgO, and 19% against 30% in AlCrN."], "members": [{"member": "B", "r²SCAN+rVV10": 378.7, "r²SCAN": 411.7, "PBEsol": 299.8, "LDA": 292.7, "HSE06": 371.9}, {"member": "Y", "r²SCAN+rVV10": 329.2, "r²SCAN": 370.8, "PBEsol": 230.8, "LDA": 220.8, "HSE06": 320.8}, {"member": "La", "r²SCAN+rVV10": 427.0, "r²SCAN": 461.9, "PBEsol": 326.3, "LDA": 321.8, "HSE06": 420.8}, {"member": "In", "r²SCAN+rVV10": 393.5, "r²SCAN": 436.3, "PBEsol": 306.9, "LDA": 298.3, "HSE06": 392.4}], "agreement": {"margin": 2.0, "all methods": {"on_each_member's_sign": {"agree": 4, "disagree": 0}, "on_each_pair's_order": {"agree": 6, "disagree": 0}}, "r²SCAN against r²SCAN+rVV10": {"on_each_member's_sign": {"agree": 4, "disagree": 0}, "on_each_pair's_order": {"agree": 6, "disagree": 0}, "mean_difference": 38.1, "mean_absolute_difference_as_percent_of_the_mean_size": 10.0, "mean_absolute_difference_in_changes_between_members_as_percent_of_their_mean_size": 11.7}, "PBEsol against r²SCAN+rVV10": {"on_each_member's_sign": {"agree": 4, "disagree": 0}, "on_each_pair's_order": {"agree": 6, "disagree": 0}, "mean_difference": -91.1, "mean_absolute_difference_as_percent_of_the_mean_size": 23.9, "mean_absolute_difference_in_changes_between_members_as_percent_of_their_mean_size": 25.0}, "LDA against r²SCAN+rVV10": {"on_each_member's_sign": {"agree": 4, "disagree": 0}, "on_each_pair's_order": {"agree": 6, "disagree": 0}, "mean_difference": -98.7, "mean_absolute_difference_as_percent_of_the_mean_size": 25.8, "mean_absolute_difference_in_changes_between_members_as_percent_of_their_mean_size": 25.0}, "HSE06 against r²SCAN+rVV10": {"on_each_member's_sign": {"agree": 4, "disagree": 0}, "on_each_pair's_order": {"agree": 6, "disagree": 0}, "mean_difference": -5.62, "mean_absolute_difference_as_percent_of_the_mean_size": 1.5, "mean_absolute_difference_in_changes_between_members_as_percent_of_their_mean_size": 7.3}}}, {"quantity": "the wurtzite phase's gap, in eV", "methods_and_checks": ["DFT, from structures that the learned potential PET-MAD proposed. Each semilocal functional has its own relaxations, and any other method is a single point on those of r²SCAN+rVV10. The gap counts a defect's level. The nearest checks against measurements follow. The HSE06 gap, against AlScN, AlBN, AlYN and ZnMgO films: 12% off on 13 values (mark 10%); the changes are 39% off; 7 of 8 go the right way. This missed our marks."], "members": [{"member": "B", "r²SCAN+rVV10": 4.96, "r²SCAN": 4.97, "PBEsol": 4.19, "LDA": 4.49, "HSE06": 5.72}, {"member": "Y", "r²SCAN+rVV10": 4.27, "r²SCAN": 4.29, "PBEsol": 3.59, "LDA": 3.82, "HSE06": 5.05}, {"member": "La", "r²SCAN+rVV10": 3.34, "r²SCAN": 3.36, "PBEsol": 2.74, "LDA": 2.86, "HSE06": 4.18}, {"member": "In", "r²SCAN+rVV10": 4.02, "r²SCAN": 4.03, "PBEsol": 3.37, "LDA": 3.61, "HSE06": 4.8}], "agreement": {"margin": 0.03, "all methods": {"on_each_member's_sign": {"agree": 4, "disagree": 0}, "on_each_pair's_order": {"agree": 6, "disagree": 0}}, "r²SCAN against r²SCAN+rVV10": {"on_each_member's_sign": {"agree": 4, "disagree": 0}, "on_each_pair's_order": {"agree": 6, "disagree": 0}, "mean_difference": 0.015, "mean_absolute_difference_as_percent_of_the_mean_size": 0.4, "mean_absolute_difference_in_changes_between_members_as_percent_of_their_mean_size": 0.8}, "PBEsol against r²SCAN+rVV10": {"on_each_member's_sign": {"agree": 4, "disagree": 0}, "on_each_pair's_order": {"agree": 6, "disagree": 0}, "mean_difference": -0.675, "mean_absolute_difference_as_percent_of_the_mean_size": 16.3, "mean_absolute_difference_in_changes_between_members_as_percent_of_their_mean_size": 10.6}, "LDA against r²SCAN+rVV10": {"on_each_member's_sign": {"agree": 4, "disagree": 0}, "on_each_pair's_order": {"agree": 6, "disagree": 0}, "mean_difference": -0.452, "mean_absolute_difference_as_percent_of_the_mean_size": 10.9, "mean_absolute_difference_in_changes_between_members_as_percent_of_their_mean_size": 4.5}, "HSE06 against r²SCAN+rVV10": {"on_each_member's_sign": {"agree": 4, "disagree": 0}, "on_each_pair's_order": {"agree": 6, "disagree": 0}, "mean_difference": 0.79, "mean_absolute_difference_as_percent_of_the_mean_size": 19.0, "mean_absolute_difference_in_changes_between_members_as_percent_of_their_mean_size": 4.7}}}, {"quantity": "the barrier to uniform reversal by the layered hexagonal structure, in meV per formula unit", "methods_and_checks": ["DFT, from structures that the learned potential PET-MAD proposed. Each semilocal functional has its own relaxations, and any other method is a single point on those of r²SCAN+rVV10. A barrier is its top over the starting state, so it leaves out the larger climb from any lower structure on the way. Barriers have no measured values. The nearest checks against measurements follow, for r²SCAN+rVV10. The steepest slope of a uniform reversal's energy against its polarisation, in stress-free cells, against alloy films' coercive fields: 4.0 times as large on 9 values (mark 50%). This missed our marks. In clamped AlScN it's 6 times. Films switch by nuclei and moving walls. That slope's relative changes, against those of coercive fields: the changes are 39% off; 12 of 14 go the right way. This met our marks."], "members": [{"member": "B", "r²SCAN+rVV10": 282.4, "r²SCAN": 289.5, "PBEsol": 253.9, "LDA": 255.9, "HSE06": 282.7}, {"member": "Y", "r²SCAN+rVV10": 217.4, "r²SCAN": 226.5, "PBEsol": 179.1, "LDA": 178.6, "HSE06": 212.8}, {"member": "La", "r²SCAN+rVV10": 278.8, "r²SCAN": 286.9, "PBEsol": 231.3, "LDA": 233.7, "HSE06": 272.7}, {"member": "In", "r²SCAN+rVV10": 267.0, "r²SCAN": 276.8, "PBEsol": 234.2, "LDA": 236.2, "HSE06": 266.3}], "agreement": {"margin": 2.0, "all methods": {"on_each_member's_sign": {"agree": 4, "disagree": 0}, "on_each_pair's_order": {"agree": 5, "disagree": 1}}, "r²SCAN against r²SCAN+rVV10": {"on_each_member's_sign": {"agree": 4, "disagree": 0}, "on_each_pair's_order": {"agree": 6, "disagree": 0}, "mean_difference": 8.52, "mean_absolute_difference_as_percent_of_the_mean_size": 3.3, "mean_absolute_difference_in_changes_between_members_as_percent_of_their_mean_size": 4.4}, "PBEsol against r²SCAN+rVV10": {"on_each_member's_sign": {"agree": 4, "disagree": 0}, "on_each_pair's_order": {"agree": 5, "disagree": 1}, "mean_difference": -36.8, "mean_absolute_difference_as_percent_of_the_mean_size": 14.1, "mean_absolute_difference_in_changes_between_members_as_percent_of_their_mean_size": 30.2}, "LDA against r²SCAN+rVV10": {"on_each_member's_sign": {"agree": 4, "disagree": 0}, "on_each_pair's_order": {"agree": 5, "disagree": 1}, "mean_difference": -35.3, "mean_absolute_difference_as_percent_of_the_mean_size": 13.5, "mean_absolute_difference_in_changes_between_members_as_percent_of_their_mean_size": 30.9}, "HSE06 against r²SCAN+rVV10": {"on_each_member's_sign": {"agree": 4, "disagree": 0}, "on_each_pair's_order": {"agree": 6, "disagree": 0}, "mean_difference": -2.77, "mean_absolute_difference_as_percent_of_the_mean_size": 1.1, "mean_absolute_difference_in_changes_between_members_as_percent_of_their_mean_size": 11.2}}}, {"quantity": "the barrier on the lowest free path found, in meV per formula unit", "methods_and_checks": ["DFT, from structures that the learned potential PET-MAD proposed. Each semilocal functional has its own relaxations, and any other method is a single point on those of r²SCAN+rVV10. A barrier is its top over the starting state, so it leaves out the larger climb from any lower structure on the way. On a free path the rows of atoms needn't reverse in step, so its barrier depends on the cell's size. The main method is r²SCAN+rVV10. The other methods have only the saddle that is highest in the main one. Barriers have no measured values. The nearest checks against measurements follow, for r²SCAN+rVV10. The steepest slope of a uniform reversal's energy against its polarisation, in stress-free cells, against alloy films' coercive fields: 4.0 times as large on 9 values (mark 50%). This missed our marks. In clamped AlScN it's 6 times. Films switch by nuclei and moving walls. That slope's relative changes, against those of coercive fields: the changes are 39% off; 12 of 14 go the right way. This met our marks."], "members": [{"member": "B", "r²SCAN+rVV10": 83.9, "r²SCAN": 80.5, "PBEsol": 81.7, "LDA": 85.1, "HSE06": 80.8}, {"member": "Y", "r²SCAN+rVV10": 71.4, "r²SCAN": 67.5, "PBEsol": 70.4, "LDA": 73.8, "HSE06": 67.3}, {"member": "La", "r²SCAN+rVV10": 64.3, "r²SCAN": 59.8, "PBEsol": 64.5, "LDA": 67.6, "HSE06": 60.0}, {"member": "In", "r²SCAN+rVV10": 90.1, "r²SCAN": 86.2, "PBEsol": 88.0, "LDA": 91.8, "HSE06": 86.7}], "agreement": {"margin": 2.0, "all methods": {"on_each_member's_sign": {"agree": 4, "disagree": 0}, "on_each_pair's_order": {"agree": 6, "disagree": 0}}, "r²SCAN against r²SCAN+rVV10": {"on_each_member's_sign": {"agree": 4, "disagree": 0}, "on_each_pair's_order": {"agree": 6, "disagree": 0}, "mean_difference": -3.93, "mean_absolute_difference_as_percent_of_the_mean_size": 5.1, "mean_absolute_difference_in_changes_between_members_as_percent_of_their_mean_size": 3.7}, "PBEsol against r²SCAN+rVV10": {"on_each_member's_sign": {"agree": 4, "disagree": 0}, "on_each_pair's_order": {"agree": 6, "disagree": 0}, "mean_difference": -1.27, "mean_absolute_difference_as_percent_of_the_mean_size": 1.8, "mean_absolute_difference_in_changes_between_members_as_percent_of_their_mean_size": 9.2}, "LDA against r²SCAN+rVV10": {"on_each_member's_sign": {"agree": 4, "disagree": 0}, "on_each_pair's_order": {"agree": 6, "disagree": 0}, "mean_difference": 2.15, "mean_absolute_difference_as_percent_of_the_mean_size": 2.8, "mean_absolute_difference_in_changes_between_members_as_percent_of_their_mean_size": 7.8}, "HSE06 against r²SCAN+rVV10": {"on_each_member's_sign": {"agree": 4, "disagree": 0}, "on_each_pair's_order": {"agree": 6, "disagree": 0}, "mean_difference": -3.73, "mean_absolute_difference_as_percent_of_the_mean_size": 4.8, "mean_absolute_difference_in_changes_between_members_as_percent_of_their_mean_size": 4.8}}}, {"quantity": "the polarisation that reverses by the layered hexagonal structure, in μC/cm²", "methods_and_checks": ["DFT, from structures that the learned potential PET-MAD proposed. Each semilocal functional has its own relaxations, and any other method is a single point on those of r²SCAN+rVV10. The nearest checks against measurements follow, for r²SCAN+rVV10. The polarisation, against the remanent one of AlScN, AlBN, AlYN, AlGdN, GaScN and ZnMgO films: 7% off on 15 values (mark 10%); the changes are 37% off; 6 of 6 go the right way. This met our marks."], "members": [{"member": "B", "r²SCAN+rVV10": 139.1, "r²SCAN": 138.8, "PBEsol": 138.0, "LDA": 140.2}, {"member": "Y", "r²SCAN+rVV10": 127.7, "r²SCAN": 127.5, "PBEsol": 126.6, "LDA": 128.5}, {"member": "La", "r²SCAN+rVV10": 127.7, "r²SCAN": 127.4, "PBEsol": 126.6, "LDA": 128.6}, {"member": "In", "r²SCAN+rVV10": 132.7, "r²SCAN": 132.4, "PBEsol": 131.8, "LDA": 134.0}], "agreement": {"margin": 0.3, "all methods": {"on_each_member's_sign": {"agree": 4, "disagree": 0}, "on_each_pair's_order": {"agree": 5, "disagree": 0, "too_close_to_tell": 1}}, "r²SCAN against r²SCAN+rVV10": {"on_each_member's_sign": {"agree": 4, "disagree": 0}, "on_each_pair's_order": {"agree": 5, "disagree": 0, "too_close_to_tell": 1}, "mean_difference": -0.275, "mean_absolute_difference_as_percent_of_the_mean_size": 0.2, "mean_absolute_difference_in_changes_between_members_as_percent_of_their_mean_size": 0.8}, "PBEsol against r²SCAN+rVV10": {"on_each_member's_sign": {"agree": 4, "disagree": 0}, "on_each_pair's_order": {"agree": 5, "disagree": 0, "too_close_to_tell": 1}, "mean_difference": -1.05, "mean_absolute_difference_as_percent_of_the_mean_size": 0.8, "mean_absolute_difference_in_changes_between_members_as_percent_of_their_mean_size": 1.5}, "LDA against r²SCAN+rVV10": {"on_each_member's_sign": {"agree": 4, "disagree": 0}, "on_each_pair's_order": {"agree": 5, "disagree": 0, "too_close_to_tell": 1}, "mean_difference": 1.02, "mean_absolute_difference_as_percent_of_the_mean_size": 0.8, "mean_absolute_difference_in_changes_between_members_as_percent_of_their_mean_size": 4.3}}}]}